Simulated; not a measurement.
{"formula": "Hf2CoNi6", "space_group": "C2/m", "property": "electric field gradients and quadrupole couplings", "method": {"name": "r²SCAN", "program": "our DFT code", "known_error": "In our tests on 74 crystals, none a known magnet or with a U, 83 quadrupole couplings lay typically 10% from the measured ones, but small ones can be far off, and in four salts with nearly degenerate d orbitals Fe's Mössbauer splittings were mostly 1.6 to 3 times too large."}, "notes": ["The gradients are for atoms at rest. Vzz is the tensor's principal value of largest size. A coupling is the size of eQVzz/h, for the isotope's tabulated quadrupole moment Q (Stone, IAEA, INDC(NDS)-0833, 2021). A site's number counts its element's sites in the structure's order.", "Spin–orbit coupling is left out, which can move the gradients at and beside Hf. In our tests it moved some heavy elements' by next to nothing, and Bi's in Bi₂Se₃ by over half.", "The gradients are those of the magnetic state, whose order, uneven filling of the orbitals or slight distortion can give a site a gradient or an asymmetry that the structure's symmetry forbids. Where it makes a site's atoms differ, the largest is given. An NQR line leaves out the hyperfine field of that order, which would split it.", "The remaining notes are on the crystal's structure and ground state.", "r²SCAN puts the magnetic metals Cr, Fe and Co too low in energy beside many of their compounds, so one that has been made can seem unstable, most of all where that element is among its competing phases.", "r²SCAN can give a metal moments that are too large, or that the real one lacks, and can choose the wrong order."], "caution": "Some of these results are doubtful; see the notes after them.", "structure": {"cell": {"a": 4.642, "b": 8.071, "c": 6.234, "beta": 105.58}, "sites": [["Hf", "4i", 0.3975, 0, 0.7282], ["Co", "2a", 0, 0, 0], ["Ni", "4e", 0.25, 0.25, 0], ["Ni", "8j", 0.1226, 0.1653, 0.3448]], "relaxed_in": "r²SCAN", "starting_structure": "a calculated one, made by putting other elements into a structure from the Materials Project or the Crystallography Open Database and relaxing it with the learned potential PET-OMat"}, "values": {"sites": {"Hf": {"Vzz_1e21_V_per_m2": 9.06, "asymmetry": 0.16, "isotope": "177Hf", "quadrupole_coupling_size_MHz": 739, "highest_NQR_line_MHz": 158}, "Co": {"Vzz_1e21_V_per_m2": -0.37, "asymmetry": 0.62, "Vzz_axis": "at 60° to its shortest bond (to Ni)", "isotope": "59Co", "quadrupole_coupling_size_MHz": 3.74, "highest_NQR_line_MHz": 0.769}, "Ni1": {"Vzz_1e21_V_per_m2": 2.2, "asymmetry": 0.96, "isotope": "61Ni", "quadrupole_coupling_size_MHz": 8.62, "highest_NQR_line_MHz": 4.93}, "Ni2": {"Vzz_1e21_V_per_m2": -2.23, "asymmetry": 0.42, "isotope": "61Ni", "quadrupole_coupling_size_MHz": 8.72, "highest_NQR_line_MHz": 4.48}}}, "ground_state": {"method": "r²SCAN", "program": "our DFT code", "energy_above_hull_meV_per_atom": 62, "magnetic_order": "ferromagnetic"}, "notes_on_the_results": {"notes": ["By Löwdin's projections, Co's d orbitals hold 7.81 electrons, and dxy + dx²−y² − (dxz + dyz)/2 − dz² is −0.16, with z along the axis of Vzz. These counts move charge from anions to cations, so they compare only between sites with like neighbours, and to about 0.03 electron. A positive imbalance makes Vzz more positive, but uneven p orbitals, which aren't counted, often outweigh it.", "The gradient at Ni1 and Ni2 is less sure than the known error says. In our repeats of gradients over 0.3 × 10²¹ V/m² that passed our other checks, our DFT code's and VASP's sizes differed by over a quarter at 17 of 48 sites of Ni and 12 of 44 of Ir, against 4% of all others.", "At Hf, Ni1 and Ni2, a coarser mesh of k-points may change the gradient by up to a quarter, or by 0.04 × 10²¹ V/m² where it is small.", "Where the asymmetry is near 1, Vzz's sign and axis say little."]}, "run_times": {"this_property": ["Our DFT code, r²SCAN single point with electric field gradients, 2 runs (9 atoms, spin-polarised): 2.4 min (1,728 k-points) and 6.3 min (3,600 k-points) on 16 vCPUs (AMD EPYC).", "Our DFT code, r²SCAN single point (9 atoms, 768 k-points, spin-polarised): 1.7 min on 16 vCPUs (AMD EPYC).", "Together these used 2.8 vCPU-hours."]}}